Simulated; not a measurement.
{"material": "Ta₂AlC on AlGaN₂(000-1)", "family": "contacts to nitride semiconductors", "design": {"semiconductor": "AlGaN2", "face": "(000-1)", "contact": "Ta2AlC"}, "name": "Ta₂AlC on AlGaN₂(000-1)", "semiconductor": "AlGaN2", "semiconductor_face": "(000-1)", "contact": "Ta2AlC", "contact_structure": "MAX phase", "contact_space_group": "P6_3/mmc", "spin": "none, so any magnetic order is left out", "terminating_element": null, "segregated_element": null, "method": "Periodic cells of alternating semiconductor and contact, each with two interfaces and its own orientation of the contact, which takes the strain. The learned potential PET-MAD chose each cell's endings and arrangement. Our DFT code then relaxed all but the semiconductor's middle in r²SCAN (PAW, 480 eV). A barrier joins r²SCAN's Fermi level to the bulk's HSE06 band edges through the electrostatic potential in that middle, with spin–orbit coupling in the valence edge. It is the named face's, and the interface energy is the mean of that face's and the opposite one's. The interface energy is against the bulk semiconductor and the strained contact, whose strain energy is the learned potential's, at the chemical potentials given, which are in the middle of any range that is left free, and against the pure element for any added atoms. That with no reservoir has each cell at the potentials that favour it least, of those that the two crystals allow with the difference between the two mixed elements held as given. A relaxation has settled once its forces are under 0.12 eV/Å and the next step promises under 0.03 eV, or once they are under 0.35 eV/Å and two steps have gained under 0.03 eV.", "check_against_measurements": {"summary": "This method failed its comparison with measurements on such contacts. Against published electron barriers of 13 contacts on GaN and AlN, it was 1.16 eV off (root mean square), though studies of n-type and p-type layers differ by more than that among themselves. Within one study, the difference between two contacts was 1.00 eV off, which is worse than the 0.42 eV of predicting none. AlGaN₂, BN, most compounds and interface energies are unchecked. That comparison came before the search was made to favour stoichiometric faces, and a rerun of most of its cases was still worse than predicting none. The calculated gaps of GaN and AlN are 3.15 and 5.61 eV, against a measured 3.43 (Liu et al., MRS Proceedings) and 6.02 (Physical Review B 82, 075208, 2010). So these values are this method's, and aren't known to be a real contact's.", "properties": {}}, "notes": ["across this face the ordered alloy is a stack of pure planes, and each face is tried with only three of its four endings, so which parent compound's layer the contact meets, and a surplus of up to a plane, needn't be a preference", "on this polar face the barrier is rough, as the potential's slope in the semiconductor's middle is followed in a straight line to the face", "every interface is clean and at 0 K; the search lets the outer 3 to 4 Å of each crystal mix, which for a reactive metal can take up most or all of the contact, as that may be only 11 Å thick", "the search is short and can miss the lowest arrangement, and the barriers have no image lowering or band bending", "the k-mesh is shifted to leave out the zone's centre, so states at a band's very edge aren't sampled; a negative barrier means that the Fermi level lies in the band, and its size is rough", "VASP supplied the band edges' small steps from the k-mesh to the true extrema, and the spin–orbit shift", "the two mixed elements' chemical potentials differ as the energies of formation of AlN and GaN do, or as nearly as the contact allows", "in choosing the cells, any more or less N than a stoichiometric face has was priced at whichever end of the semiconductor's range of chemical potentials favours it least", "AlGaN₂ is an ordered crystal, which stands for the alloy with equal parts", "the search could add or remove outer atoms, so the element that meets the contact needn't be the one that usually ends this face"], "caution": "Some of these results are doubtful; see the notes after them.", "electron_barrier_eV": 1.87, "hole_barrier_eV": 2.31, "hse06_band_gap_eV": 4.18, "interface_energy_J_per_m2": -1.82, "interface_energy_with_no_reservoir_J_per_m2": -1.49, "values_are": "means over the cells", "cells_without_a_result": 0, "barrier_standard_error_eV": 0.27, "barrier_standard_error_is": "from the 0.27 eV by which such a contact's cells usually scatter", "chemical_potentials_against_the_elements_eV": {"Al": -2.13, "Ga": -0.18, "N": -1.11, "Ta": -0.09, "C": -0.18}, "cells": [{"contact_face": "(0001)", "contact_strains_percent": [2.2, 2.2], "area_angstrom2": 25.7, "formula": "C9Al18Ga12N27Ta18", "electron_barrier_eV": 1.87, "hole_barrier_eV": 2.31, "interface_energy_J_per_m2": -1.82, "rough_electron_barrier_at_the_opposite_face_eV": 2.1, "k_mesh": [6, 6, 1], "largest_force_eV_per_angstrom": 0.081, "relaxation_settled": true, "thickest_mixed_layer_angstrom": 0.0, "contact_atoms": 33, "contact_atoms_over_3.6_angstrom_from_the_semiconductors": 21, "structure_from_the_learned_potential": {"lattice_angstrom": [[4.718, 2.724, 0.0], [-4.718, 2.724, 0.0], [3.145, -0.002, 39.731]], "species": ["Ta", "Ta", "Ta", "C", "C", "C", "Ta", "Ta", "Ta", "N", "N", "N", "Ga", "Ga", "Ga", "N", "N", "N", "Al", "Al", "Al", "N", "N", "N", "Ga", "Ga", "Ga", "N", "N", "N", "Al", "Al", "Al", "N", "N", "N", "Ga", "Ga", "Ga", "N", "N", "N", "Al", "Al", "Al", "N", "N", "N", "Ga", "Ga", "Ga", "N", "N", "N", "Al", "Al", "Al", "N", "N", "N", "Ta", "Ta", "Ta", "C", "C", "C", "Ta", "Ta", "Ta", "Al", "Al", "Al", "Ta", "Ta", "Ta", "C", "C", "C", "Ta", "Ta", "Ta", "Al", "Al", "Al"], "cartesian_positions_angstrom": [[0.001, 3.633, -13.435], [1.574, 0.909, -13.435], [3.146, 3.633, -13.435], [-1.57, 4.54, -12.26], [0.003, 1.816, -12.26], [1.576, 4.54, -12.26], [-1.568, 2.723, -10.972], [-4.713, 2.723, -10.972], [1.577, 2.723, -10.971], [-3.142, 3.628, -9.865], [3.149, 3.628, -9.865], [0.004, 3.628, -9.865], [-1.572, 0.907, -7.923], [0.001, 3.631, -7.923], [1.574, 0.907, -7.923], [1.573, 2.723, -7.28], [-1.572, 2.723, -7.28], [0.0, -0.001, -7.28], [-1.572, 2.723, -5.378], [0.001, -0.001, -5.378], [1.574, 2.723, -5.378], [-3.145, 3.631, -4.815], [-1.572, 0.907, -4.815], [0.0, 3.631, -4.815], [-3.145, 3.632, -2.846], [-1.573, 0.908, -2.846], [0.0, 3.632, -2.846], [-1.573, 2.724, -2.178], [0.0, 0.0, -2.178], [1.573, 2.724, -2.178], [-1.573, 2.724, -0.286], [0.0, 0.0, -0.286], [1.573, 2.724, -0.286], [-3.145, 3.632, 0.286], [-1.573, 0.908, 0.286], [0.0, 3.632, 0.286], [-3.145, 3.632, 2.252], [-1.573, 0.908, 2.252], [0.0, 3.632, 2.252], [-1.573, 2.724, 2.919], [0.0, 0.0, 2.919], [1.573, 2.724, 2.919], [-1.571, 2.725, 4.804], [0.001, 0.0, 4.804], [1.574, 2.724, 4.804], [-3.145, 3.632, 5.394], [-1.572, 0.908, 5.394], [0.001, 3.632, 5.394], [-1.572, 0.909, 7.342], [-3.145, 3.633, 7.342], [0.001, 3.633, 7.342], [1.573, 2.725, 8.028], [-4.718, 2.725, 8.028], [-1.573, 2.725, 8.028], [1.575, 2.726, 9.904], [-4.715, 2.726, 9.904], [-1.57, 2.726, 9.904], [-3.143, 3.634, 10.489], [0.002, 3.634, 10.489], [-1.57, 0.909, 10.489], [1.577, 0.911, 12.58], [0.004, 3.635, 12.58], [-1.569, 0.911, 12.58], [3.149, 1.819, 13.788], [0.004, 1.819, 13.788], [-3.142, 1.819, 13.788], [1.576, 2.728, 15.027], [0.004, 0.004, 15.027], [-1.569, 2.728, 15.027], [1.57, 0.911, 17.245], [-1.576, 0.911, 17.245], [-0.003, 3.635, 17.245], [-1.572, 2.728, 19.45], [0.0, 0.004, 19.45], [1.573, 2.728, 19.45], [3.148, 1.818, 20.667], [0.002, 1.818, 20.667], [-3.143, 1.818, 20.667], [1.574, 0.91, 21.89], [-1.571, 0.91, 21.89], [0.002, 3.634, 21.89], [-1.574, 2.723, 24.101], [-0.002, -0.001, 24.101], [1.571, 2.723, 24.101]]}, "structure_relaxed_in_r2scan": {"lattice_angstrom": [[4.718, 2.724, 0.0], [-4.718, 2.724, 0.0], [3.149, 0.009, 39.718]], "species": ["Ta", "Ta", "Ta", "C", "C", "C", "Ta", "Ta", "Ta", "N", "N", "N", "Ga", "Ga", "Ga", "N", "N", "N", "Al", "Al", "Al", "N", "N", "N", "Ga", "Ga", "Ga", "N", "N", "N", "Al", "Al", "Al", "N", "N", "N", "Ga", "Ga", "Ga", "N", "N", "N", "Al", "Al", "Al", "N", "N", "N", "Ga", "Ga", "Ga", "N", "N", "N", "Al", "Al", "Al", "N", "N", "N", "Ta", "Ta", "Ta", "C", "C", "C", "Ta", "Ta", "Ta", "Al", "Al", "Al", "Ta", "Ta", "Ta", "C", "C", "C", "Ta", "Ta", "Ta", "Al", "Al", "Al"], "cartesian_positions_angstrom": [[0.0, 3.628, -13.468], [1.573, 0.904, -13.468], [3.146, 3.628, -13.468], [-1.572, 4.541, -12.254], [0.0, 1.817, -12.254], [1.573, 4.541, -12.254], [-1.573, 2.732, -10.994], [-4.718, 2.732, -10.994], [1.573, 2.732, -10.994], [-3.145, 3.633, -9.87], [3.146, 3.633, -9.87], [0.0, 3.633, -9.87], [-1.573, 0.908, -7.935], [0.0, 3.632, -7.935], [1.573, 0.908, -7.935], [1.573, 2.724, -7.272], [-1.573, 2.724, -7.272], [0.0, -0.0, -7.272], [-1.573, 2.724, -5.382], [-0.0, 0.0, -5.382], [1.573, 2.724, -5.382], [-3.145, 3.632, -4.803], [-1.573, 0.908, -4.803], [-0.0, 3.632, -4.803], [-3.145, 3.632, -2.846], [-1.573, 0.908, -2.846], [0.0, 3.632, -2.846], [-1.573, 2.724, -2.178], [0.0, 0.0, -2.178], [1.573, 2.724, -2.178], [-1.573, 2.724, -0.286], [0.0, 0.0, -0.286], [1.573, 2.724, -0.286], [-3.145, 3.632, 0.286], [-1.573, 0.908, 0.286], [0.0, 3.632, 0.286], [-3.145, 3.632, 2.252], [-1.573, 0.908, 2.252], [0.0, 3.632, 2.252], [-1.573, 2.724, 2.919], [0.0, 0.0, 2.919], [1.573, 2.724, 2.919], [-1.572, 2.724, 4.814], [0.001, 0.0, 4.814], [1.574, 2.724, 4.814], [-3.144, 3.632, 5.389], [-1.572, 0.908, 5.389], [0.001, 3.633, 5.389], [-1.571, 0.909, 7.353], [-3.143, 3.633, 7.353], [0.002, 3.633, 7.353], [1.574, 2.725, 8.015], [-4.716, 2.725, 8.015], [-1.571, 2.725, 8.015], [1.576, 2.725, 9.913], [-4.715, 2.725, 9.913], [-1.57, 2.725, 9.913], [-3.143, 3.633, 10.453], [0.003, 3.633, 10.453], [-1.57, 0.91, 10.453], [1.576, 0.911, 12.547], [0.003, 3.635, 12.547], [-1.57, 0.911, 12.547], [3.149, 1.822, 13.751], [0.003, 1.822, 13.751], [-3.142, 1.822, 13.751], [1.576, 2.729, 14.996], [0.003, 0.005, 14.996], [-1.569, 2.729, 14.996], [1.576, 0.913, 17.211], [-1.569, 0.913, 17.211], [0.004, 3.637, 17.211], [-1.569, 2.724, 19.401], [0.004, 0.0, 19.401], [1.576, 2.724, 19.401], [3.149, 1.821, 20.626], [0.004, 1.821, 20.626], [-3.142, 1.821, 20.626], [1.576, 0.915, 21.852], [-1.569, 0.915, 21.852], [0.004, 3.639, 21.852], [-1.569, 2.728, 24.04], [0.004, 0.004, 24.04], [1.576, 2.728, 24.04]]}}], "notes_on_the_results": {"notes": ["a negative interface energy may mean that the two crystals gain by reacting, or may come from where a free chemical potential was put in its range. The barrier is that of the arrangements found, and another search could give a different one", "the search could add or remove atoms at the chemical potentials given, as if from a reservoir, and the interface energy includes what that gained; had the two crystals been their only source, with pure elements left over or the alloy's proportions shifted, the same cells would give −1.49 J/m², or less if those elements reacted in turn"]}, "run_times": ["structure search with the learned potential PET-MAD, 2 runs (84 to 211 atoms): 687 to 1,560 s each on 16 vCPUs (AMD EPYC).", "r²SCAN relaxation in our DFT code (84 atoms): 107 s on 16 vCPUs (AMD EPYC).", "r²SCAN single point in our DFT code (84 atoms): 177 s on 16 vCPUs (AMD EPYC)."]}